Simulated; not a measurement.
{"material": "NbS on BeTe(110)", "family": "metallic compounds on III–V and II–VI semiconductors", "design": {"semiconductor": "BeTe", "face": "(110)", "contact": "NbS"}, "name": "NbS on BeTe(110)", "semiconductor": "BeTe", "semiconductor_face": "(110)", "contact": "NbS", "contact_structure": "relaxed from COD 1539266", "contact_space_group": "P6_3/mmc", "spin": "none, so any magnetic order is left out", "terminating_element": null, "segregated_element": null, "method": "Periodic cells of alternating semiconductor and contact, each with two interfaces and its own orientation of the contact, which takes the strain. The learned potential PET-MAD chose each cell's endings and arrangement. Our DFT code then relaxed all but the semiconductor's middle in r²SCAN (PAW, 480 eV). A barrier joins r²SCAN's Fermi level to the bulk's HSE06 band edges through the electrostatic potential in that middle, with spin–orbit coupling in the valence edge. It and the interface energy are means of the cell's two interfaces. The interface energy is against the bulk semiconductor and the strained contact, whose strain energy is the learned potential's, at the chemical potentials given, and against the pure element for any added atoms. A relaxation has settled once its forces are under 0.12 eV/Å and the next step promises under 0.03 eV, or once they are under 0.35 eV/Å and two steps have gained under 0.03 eV.", "check_against_measurements": {"summary": "This method failed its comparison with measurements on such contacts. Against 47 published barriers of cleanly laid contacts on III–V crystals, nearly all pure metals and two on an antimony-covered face, it was 0.30 eV off (root mean square), and 0.19 eV too low on average. The difference between two contacts on one crystal was 0.22 eV off, which is worse than the 0.17 eV of predicting none, though the difference between two semiconductors under one metal did beat that. These compounds, the ordered alloys and interface energies are unchecked. So these values are this method's, and aren't known to be a real contact's.", "properties": {}}, "notes": ["a negative interface energy may mean that the two crystals gain by reacting, or may come from a free chemical potential's being put in the middle of its range. The barrier is that of the arrangements found, and another search could give a different one", "every interface is clean and at 0 K; the search lets the outer 3 to 4 Å of each crystal mix, which for a reactive metal can take up most or all of the contact, as that may be only 11 Å thick", "the search is short and can miss the lowest arrangement, and the barriers have no image lowering or band bending", "the k-mesh is shifted to leave out the zone's centre, so states at a band's very edge aren't sampled; a negative barrier means that the Fermi level lies in the band, and its size is rough", "VASP supplied the band edges' small steps from the k-mesh to the true extrema, and the spin–orbit shift", "the comparison with measurements above has no II–VI crystal; in a separate one, electron barriers on ZnS, ZnTe and CdTe were nearly 0.4 eV too low"], "electron_barrier_eV": 1.91, "hole_barrier_eV": 0.5, "hse06_band_gap_eV": 2.41, "interface_energy_J_per_m2": 0.0, "values_are": "means over the cells", "cells_without_a_result": 0, "barrier_standard_error_eV": 0.2, "barrier_standard_error_is": "from these cells' scatter", "chemical_potentials_against_the_elements_eV": {"Be": -0.47, "Te": -0.47, "Nb": -1.07, "S": -1.07}, "cells": [{"contact_face": "(0001)", "contact_strains_percent": [1.1, -0.9], "area_angstrom2": 113.3, "formula": "Be76Nb60S72Te75", "electron_barrier_eV": 2.01, "hole_barrier_eV": 0.4, "interface_energy_J_per_m2": -0.04, "rough_electron_barriers_at_the_semiconductors_upper_and_lower_faces_from_the_field_in_its_middle_eV": [1.77, 2.25], "k_mesh": [6, 2, 1], "largest_force_eV_per_angstrom": 0.076, "relaxation_settled": true, "thickest_mixed_layer_angstrom": 0.0, "contact_atoms": 132, "contact_atoms_over_3.6_angstrom_from_the_semiconductors": 126, "structure_from_the_learned_potential": {"lattice_angstrom": [[0.0, 5.66, 0.0], [-20.012, 0.0, 0.0], [0.277, -1.842, 51.39]], "species": ["Nb", "Nb", "Nb", "Nb", "Nb", "Nb", "Nb", "Nb", "Nb", "Nb", "Nb", "Nb", "S", "S", "S", "S", "S", "S", "S", "S", "S", "S", "S", "S", "Te", "Te", "Te", "Te", "Te", "Be", "Be", "Be", "Be", "Be", "Be", "Be", "Be", "Be", "Be", "Te", "Te", "Te", "Te", "Te", "Te", "Te", "Te", "Te", "Te", "Be", "Be", "Be", "Be", "Be", "Be", "Be", "Be", "Be", "Be", "Te", "Te", "Te", "Te", "Te", "Te", "Te", "Te", "Te", "Te", "Be", "Be", "Be", "Be", "Be", "Te", "Te", "Te", "Te", "Te", "Be", "Be", "Be", "Be", "Be", "Te", "Te", "Te", "Te", "Te", "Be", "Be", "Be", "Be", "Be", "Te", "Te", "Te", "Te", "Te", "Be", "Be", "Be", "Be", "Be", "Te", "Te", "Te", "Te", "Te", "Be", "Be", "Be", "Be", "Be", "Te", "Te", "Te", "Te", "Te", "Be", "Be", "Be", "Be", "Be", "Te", "Te", "Te", "Te", "Te", "Be", "Be", "Be", "Be", "Be", "Te", "Te", "Te", "Te", "Te", "Be", "Be", "Be", "Be", "Be", "Be", "Be", "Be", "Be", "Be", "Te", "Te", "Te", "Te", "Te", "Te", "Te", "Te", "Te", "Te", "Be", "Be", "Be", "Be", "Be", "Be", "Be", "Be", "Be", "Be", "Te", "Te", "Te", "Te", "Te", "Be", "S", "S", "S", "S", "S", "S", "S", "S", "S", "S", "S", "S", "Nb", "Nb", "Nb", "Nb", "Nb", "Nb", "Nb", "Nb", "Nb", "Nb", "Nb", "Nb", "S", "S", "S", "S", "S", "S", "S", "S", "S", "S", "S", "S", "Nb", "Nb", "Nb", "Nb", "Nb", "Nb", "Nb", "Nb", "Nb", "Nb", "Nb", "Nb", "S", "S", "S", "S", "S", "S", "S", "S", "S", "S", "S", "S", "Nb", "Nb", "Nb", "Nb", "Nb", "Nb", "Nb", "Nb", "Nb", "Nb", "Nb", "Nb", "S", "S", "S", "S", "S", "S", "S", "S", "S", "S", "S", "S", "Nb", "Nb", "Nb", "Nb", "Nb", "Nb", "Nb", "Nb", "Nb", "Nb", "Nb", "Nb", "S", "S", "S", "S", "S", "S", "S", "S", "S", "S", "S", "S"], "cartesian_positions_angstrom": [[-7.317, 1.134, -19.12], [-3.976, 1.136, -19.123], [-10.654, 1.13, -19.112], [-17.312, 1.131, -19.112], [-0.642, 1.134, -19.12], [-13.98, 1.129, -19.108], [-12.316, 4.426, -19.019], [-15.647, 4.427, -19.018], [-18.981, 4.438, -19.018], [-8.982, 4.436, -19.019], [-2.307, 4.446, -19.017], [-5.646, 4.446, -19.017], [-2.313, 2.295, -17.737], [-5.648, 2.294, -17.739], [-8.982, 2.288, -17.724], [-18.99, 2.288, -17.726], [-12.317, 2.28, -17.704], [-15.653, 2.281, -17.706], [-17.315, 5.097, -17.368], [-13.983, 5.093, -17.368], [-10.652, 5.096, -17.368], [-7.32, 5.107, -17.364], [-0.637, 5.109, -17.365], [-3.979, 5.113, -17.361], [-18.005, 1.534, -14.156], [-14.004, 1.539, -14.161], [-10.004, 1.533, -14.16], [-1.994, 1.526, -14.142], [-6.003, 1.526, -14.144], [-4.0, 0.389, -13.576], [-8.007, 0.394, -13.567], [0.008, 0.394, -13.565], [-16.004, 0.407, -13.557], [-12.007, 0.406, -13.56], [-6.001, 2.822, -12.071], [-18.008, 2.824, -12.074], [-1.999, 2.823, -12.07], [-10.004, 2.823, -12.077], [-14.006, 2.826, -12.077], [-8.003, 4.247, -12.007], [-12.004, 4.252, -12.007], [-4.0, 4.246, -12.008], [-16.006, 4.252, -12.007], [0.004, 4.247, -12.005], [-18.007, 1.428, -10.018], [-10.002, 1.429, -10.019], [-6.001, 1.428, -10.017], [-1.999, 1.428, -10.017], [-14.005, 1.43, -10.021], [-8.003, 5.665, -9.996], [-16.007, 5.667, -9.994], [-12.005, 5.668, -9.994], [0.002, 5.666, -9.995], [-4.001, 5.664, -9.997], [-18.01, 2.829, -8.012], [-10.006, 2.829, -8.013], [-6.003, 2.829, -8.012], [-14.008, 2.828, -8.013], [-2.001, 2.829, -8.012], [-8.004, 4.244, -8.0], [-12.007, 4.245, -8.0], [-16.007, 4.244, -8.0], [0.002, 4.244, -8.0], [-4.002, 4.245, -8.001], [-14.008, 1.415, -6.004], [-10.006, 1.415, -6.004], [-6.004, 1.415, -6.004], [-2.001, 1.415, -6.004], [-18.011, 1.415, -6.004], [-12.007, 0.0, -6.004], [-8.005, 0.0, -6.004], [-4.002, 0.0, -6.004], [0.0, 0.0, -6.004], [-16.009, 0.0, -6.004], [-12.007, 4.245, -4.002], [-8.005, 4.245, -4.002], [-4.002, 4.245, -4.002], [-20.012, 4.245, -4.002], [-16.009, 4.245, -4.002], [-10.006, 2.83, -4.002], [-6.004, 2.83, -4.002], [-2.001, 2.83, -4.002], [-18.011, 2.83, -4.002], [-14.008, 2.83, -4.002], [-10.006, 1.415, -2.001], [-6.004, 1.415, -2.001], [-2.001, 1.415, -2.001], [-18.011, 1.415, -2.001], [-14.008, 1.415, -2.001], [-8.005, 0.0, -2.001], [-4.002, 0.0, -2.001], [0.0, 0.0, -2.001], [-16.009, 0.0, -2.001], [-12.007, 0.0, -2.001], [-8.005, 4.245, 0.0], [-4.002, 4.245, 0.0], [-20.012, 4.245, 0.0], [-16.009, 4.245, 0.0], [-12.007, 4.245, 0.0], [-6.004, 2.83, 0.0], [-2.001, 2.83, 0.0], [-18.011, 2.83, 0.0], [-14.008, 2.83, 0.0], [-10.006, 2.83, 0.0], [-6.004, 1.415, 2.001], [-2.001, 1.415, 2.001], [-18.011, 1.415, 2.001], [-14.008, 1.415, 2.001], [-10.006, 1.415, 2.001], [-4.002, 0.0, 2.001], [0.0, 0.0, 2.001], [-16.009, 0.0, 2.001], [-12.007, 0.0, 2.001], [-8.005, 0.0, 2.001], [-4.002, 4.245, 4.002], [-20.012, 4.245, 4.002], [-16.009, 4.245, 4.002], [-12.007, 4.245, 4.002], [-8.005, 4.245, 4.002], [-2.001, 2.83, 4.002], [-18.011, 2.83, 4.002], [-14.008, 2.83, 4.002], [-10.006, 2.83, 4.002], [-6.004, 2.83, 4.002], [-2.001, 1.415, 6.004], [-18.011, 1.415, 6.004], [-14.008, 1.415, 6.004], [-10.006, 1.415, 6.004], [-6.004, 1.415, 6.004], [0.0, 0.0, 6.004], [-16.009, 0.0, 6.004], [-12.007, 0.0, 6.004], [-8.005, 0.0, 6.004], [-4.002, 0.0, 6.004], [-12.01, 4.236, 7.993], [-8.009, 4.237, 7.996], [-16.01, 4.238, 7.997], [-0.003, 4.24, 8.006], [-4.004, 4.239, 8.005], [-14.01, 2.823, 8.006], [-10.012, 2.823, 8.006], [-6.011, 2.827, 8.006], [-18.01, 2.827, 8.007], [-2.004, 2.829, 8.012], [-12.012, 5.646, 9.985], [-16.006, 5.649, 9.988], [-8.019, 5.648, 9.986], [-20.011, 5.661, 9.991], [-4.014, 5.661, 9.989], [-14.009, 1.411, 10.004], [-10.013, 1.411, 10.004], [-18.012, 1.41, 10.011], [-6.012, 1.41, 10.01], [-2.006, 1.422, 10.048], [-12.016, 4.227, 11.994], [-16.015, 4.226, 12.0], [-8.016, 4.224, 11.997], [-20.002, 4.22, 12.012], [-4.029, 4.219, 12.008], [-10.021, 2.801, 12.05], [-14.012, 2.801, 12.05], [-6.037, 2.784, 12.059], [-17.996, 2.785, 12.06], [-2.01, 2.861, 12.065], [-12.018, 0.364, 13.554], [-8.039, 0.356, 13.558], [-15.996, 0.358, 13.561], [-19.918, 0.325, 13.578], [-4.115, 0.325, 13.573], [-10.018, 1.513, 14.13], [-14.014, 1.514, 14.131], [-2.011, 1.393, 14.113], [-6.039, 1.514, 14.162], [-17.995, 1.517, 14.164], [-2.033, 2.149, 16.507], [-2.036, 4.166, 17.152], [-5.377, 4.266, 17.225], [-15.38, 4.263, 17.252], [-18.708, 4.263, 17.228], [-8.706, 4.264, 17.251], [-12.043, 4.258, 17.25], [-0.393, 1.399, 17.554], [-3.672, 1.4, 17.552], [-17.04, 1.422, 17.628], [-7.041, 1.423, 17.624], [-10.377, 1.416, 17.642], [-13.707, 1.415, 17.645], [-0.4, 4.882, 18.874], [-3.672, 4.881, 18.872], [-17.064, 4.917, 18.899], [-7.019, 4.918, 18.897], [-10.376, 4.919, 18.906], [-13.706, 4.918, 18.908], [-5.374, 2.601, 18.995], [-18.706, 2.6, 18.998], [-15.375, 2.579, 19.011], [-8.706, 2.579, 19.009], [-12.041, 2.577, 19.016], [-2.032, 2.606, 19.091], [-13.712, 3.287, 20.838], [-12.044, 0.447, 20.548], [-17.055, 3.286, 20.823], [-15.385, 0.445, 20.543], [-0.356, 3.308, 20.846], [-18.74, 0.457, 20.512], [-3.717, 3.308, 20.844], [-2.039, 0.456, 20.517], [-7.03, 3.286, 20.82], [-5.349, 0.458, 20.509], [-10.372, 3.288, 20.837], [-8.704, 0.446, 20.542], [-15.381, 2.084, 22.398], [-13.712, 5.443, 22.271], [-18.713, 2.082, 22.399], [-17.064, 5.446, 22.255], [-2.036, 2.092, 22.403], [-0.374, 5.458, 22.268], [-5.372, 2.083, 22.398], [-3.699, 5.458, 22.267], [-8.703, 2.084, 22.397], [-7.02, 5.446, 22.254], [-12.041, 2.088, 22.402], [-10.372, 5.443, 22.27], [-13.712, 1.402, 24.165], [-12.044, 4.227, 23.8], [-17.048, 1.398, 24.163], [-15.388, 4.227, 23.794], [-0.371, 1.405, 24.171], [-18.719, 4.226, 23.798], [-3.703, 1.406, 24.17], [-2.039, 4.23, 23.801], [-7.037, 1.398, 24.163], [-5.37, 4.227, 23.797], [-10.372, 1.403, 24.164], [-8.7, 4.228, 23.793], [-15.379, 2.612, 25.709], [-13.715, 4.909, 25.557], [-18.71, 2.613, 25.713], [-17.048, 4.908, 25.56], [-2.035, 2.616, 25.717], [-0.37, 4.911, 25.562], [-5.372, 2.614, 25.713], [-3.704, 4.911, 25.562], [-8.704, 2.613, 25.71], [-7.038, 4.909, 25.56], [-12.041, 2.613, 25.71], [-10.371, 4.909, 25.557], [-13.71, 3.296, 27.464], [-12.044, 0.459, 27.102], [-17.043, 3.298, 27.468], [-15.378, 0.461, 27.104], [-0.366, 3.3, 27.469], [-18.712, 0.462, 27.107], [-3.705, 3.301, 27.469], [-2.036, 0.462, 27.107], [-7.041, 3.299, 27.467], [-5.373, 0.462, 27.106], [-10.374, 3.297, 27.464], [-8.708, 0.461, 27.104], [-15.375, 2.088, 29.0], [-13.708, 5.434, 28.87], [-18.709, 2.089, 29.001], [-17.04, 5.436, 28.872], [-2.034, 2.09, 28.999], [-0.364, 5.44, 28.872], [-5.371, 2.09, 28.999], [-3.703, 5.441, 28.872], [-8.707, 2.088, 28.999], [-7.04, 5.438, 28.871], [-12.041, 2.086, 28.999], [-10.375, 5.435, 28.87], [-13.709, 1.409, 30.723], [-12.043, 4.234, 30.449], [-17.044, 1.413, 30.725], [-15.373, 4.235, 30.45], [-0.368, 1.419, 30.725], [-18.708, 4.238, 30.446], [-3.704, 1.422, 30.724], [-2.034, 4.239, 30.442], [-7.039, 1.418, 30.724], [-5.372, 4.239, 30.442], [-10.375, 1.412, 30.723], [-8.71, 4.237, 30.445]]}, "structure_relaxed_in_r2scan": {"lattice_angstrom": [[0.0, 5.66, 0.0], [-20.012, 0.0, 0.0], [0.273, -1.799, 51.421]], "species": ["Nb", "Nb", "Nb", "Nb", "Nb", "Nb", "Nb", "Nb", "Nb", "Nb", "Nb", "Nb", "S", "S", "S", "S", "S", "S", "S", "S", "S", "S", "S", "S", "Te", "Te", "Te", "Te", "Te", "Be", "Be", "Be", "Be", "Be", "Be", "Be", "Be", "Be", "Be", "Te", "Te", "Te", "Te", "Te", "Te", "Te", "Te", "Te", "Te", "Be", "Be", "Be", "Be", "Be", "Be", "Be", "Be", "Be", "Be", "Te", "Te", "Te", "Te", "Te", "Te", "Te", "Te", "Te", "Te", "Be", "Be", "Be", "Be", "Be", "Te", "Te", "Te", "Te", "Te", "Be", "Be", "Be", "Be", "Be", "Te", "Te", "Te", "Te", "Te", "Be", "Be", "Be", "Be", "Be", "Te", "Te", "Te", "Te", "Te", "Be", "Be", "Be", "Be", "Be", "Te", "Te", "Te", "Te", "Te", "Be", "Be", "Be", "Be", "Be", "Te", "Te", "Te", "Te", "Te", "Be", "Be", "Be", "Be", "Be", "Te", "Te", "Te", "Te", "Te", "Be", "Be", "Be", "Be", "Be", "Te", "Te", "Te", "Te", "Te", "Be", "Be", "Be", "Be", "Be", "Be", "Be", "Be", "Be", "Be", "Te", "Te", "Te", "Te", "Te", "Te", "Te", "Te", "Te", "Te", "Be", "Be", "Be", "Be", "Be", "Be", "Be", "Be", "Be", "Be", "Te", "Te", "Te", "Te", "Te", "Be", "S", "S", "S", "S", "S", "S", "S", "S", "S", "S", "S", "S", "Nb", "Nb", "Nb", "Nb", "Nb", "Nb", "Nb", "Nb", "Nb", "Nb", "Nb", "Nb", "S", "S", "S", "S", "S", "S", "S", "S", "S", "S", "S", "S", "Nb", "Nb", "Nb", "Nb", "Nb", "Nb", "Nb", "Nb", "Nb", "Nb", "Nb", "Nb", "S", "S", "S", "S", "S", "S", "S", "S", "S", "S", "S", "S", "Nb", "Nb", "Nb", "Nb", "Nb", "Nb", "Nb", "Nb", "Nb", "Nb", "Nb", "Nb", "S", "S", "S", "S", "S", "S", "S", "S", "S", "S", "S", "S", "Nb", "Nb", "Nb", "Nb", "Nb", "Nb", "Nb", "Nb", "Nb", "Nb", "Nb", "Nb", "S", "S", "S", "S", "S", "S", "S", "S", "S", "S", "S", "S"], "cartesian_positions_angstrom": [[-7.32, 1.083, -19.152], [-3.976, 1.082, -19.153], [-10.658, 1.08, -19.151], [-17.309, 1.081, -19.149], [-0.638, 1.08, -19.152], [-13.978, 1.08, -19.15], [-12.318, 4.421, -19.029], [-15.647, 4.424, -19.029], [-18.981, 4.432, -19.024], [-8.985, 4.433, -19.026], [-2.308, 4.44, -19.021], [-5.647, 4.44, -19.02], [-2.308, 2.259, -17.787], [-5.647, 2.259, -17.788], [-8.986, 2.256, -17.774], [-18.982, 2.254, -17.774], [-12.317, 2.251, -17.753], [-15.647, 2.251, -17.758], [-17.308, 5.043, -17.364], [-13.982, 5.042, -17.368], [-10.658, 5.044, -17.366], [-7.323, 5.048, -17.359], [-0.633, 5.048, -17.358], [-3.977, 5.051, -17.356], [-18.005, 1.538, -14.133], [-14.007, 1.542, -14.133], [-10.009, 1.538, -14.134], [-1.998, 1.532, -14.128], [-6.005, 1.532, -14.128], [-4.002, 0.395, -13.55], [-8.01, 0.4, -13.544], [0.007, 0.399, -13.545], [-16.005, 0.406, -13.536], [-12.009, 0.407, -13.535], [-6.003, 2.837, -12.057], [-18.009, 2.837, -12.058], [-2.0, 2.836, -12.056], [-10.005, 2.837, -12.058], [-14.007, 2.839, -12.057], [-8.004, 4.254, -11.993], [-12.006, 4.256, -11.992], [-4.001, 4.253, -11.994], [-16.009, 4.256, -11.992], [0.002, 4.254, -11.993], [-18.01, 1.437, -10.012], [-10.005, 1.437, -10.012], [-6.003, 1.436, -10.012], [-2.001, 1.436, -10.011], [-14.008, 1.438, -10.012], [-8.004, 5.676, -9.987], [-16.009, 5.677, -9.986], [-12.006, 5.677, -9.986], [0.001, 5.676, -9.987], [-4.002, 5.676, -9.988], [-18.01, 2.835, -8.007], [-10.006, 2.835, -8.007], [-6.003, 2.835, -8.007], [-14.008, 2.835, -8.007], [-2.001, 2.835, -8.007], [-8.004, 4.25, -7.996], [-12.006, 4.251, -7.996], [-16.009, 4.251, -7.996], [0.0, 4.25, -7.996], [-4.002, 4.251, -7.997], [-14.008, 1.415, -6.004], [-10.006, 1.415, -6.004], [-6.004, 1.415, -6.004], [-2.001, 1.415, -6.004], [-18.011, 1.415, -6.004], [-12.007, 0.0, -6.004], [-8.005, 0.0, -6.004], [-4.002, 0.0, -6.004], [0.0, 0.0, -6.004], [-16.009, 0.0, -6.004], [-12.007, 4.245, -4.002], [-8.005, 4.245, -4.002], [-4.002, 4.245, -4.002], [-20.012, 4.245, -4.002], [-16.009, 4.245, -4.002], [-10.006, 2.83, -4.002], [-6.004, 2.83, -4.002], [-2.001, 2.83, -4.002], [-18.011, 2.83, -4.002], [-14.008, 2.83, -4.002], [-10.006, 1.415, -2.001], [-6.004, 1.415, -2.001], [-2.001, 1.415, -2.001], [-18.011, 1.415, -2.001], [-14.008, 1.415, -2.001], [-8.005, 0.0, -2.001], [-4.002, 0.0, -2.001], [0.0, 0.0, -2.001], [-16.009, 0.0, -2.001], [-12.007, 0.0, -2.001], [-8.005, 4.245, 0.0], [-4.002, 4.245, 0.0], [-20.012, 4.245, 0.0], [-16.009, 4.245, 0.0], [-12.007, 4.245, 0.0], [-6.004, 2.83, 0.0], [-2.001, 2.83, 0.0], [-18.011, 2.83, 0.0], [-14.008, 2.83, 0.0], [-10.006, 2.83, 0.0], [-6.004, 1.415, 2.001], [-2.001, 1.415, 2.001], [-18.011, 1.415, 2.001], [-14.008, 1.415, 2.001], [-10.006, 1.415, 2.001], [-4.002, 0.0, 2.001], [0.0, 0.0, 2.001], [-16.009, 0.0, 2.001], [-12.007, 0.0, 2.001], [-8.005, 0.0, 2.001], [-4.002, 4.245, 4.002], [-20.012, 4.245, 4.002], [-16.009, 4.245, 4.002], [-12.007, 4.245, 4.002], [-8.005, 4.245, 4.002], [-2.001, 2.83, 4.002], [-18.011, 2.83, 4.002], [-14.008, 2.83, 4.002], [-10.006, 2.83, 4.002], [-6.004, 2.83, 4.002], [-2.001, 1.415, 6.004], [-18.011, 1.415, 6.004], [-14.008, 1.415, 6.004], [-10.006, 1.415, 6.004], [-6.004, 1.415, 6.004], [0.0, 0.0, 6.004], [-16.009, 0.0, 6.004], [-12.007, 0.0, 6.004], [-8.005, 0.0, 6.004], [-4.002, 0.0, 6.004], [-12.009, 4.237, 7.993], [-8.007, 4.237, 7.995], [-16.011, 4.237, 7.995], [-0.003, 4.242, 8.004], [-4.003, 4.242, 8.004], [-14.008, 2.82, 8.002], [-10.01, 2.82, 8.002], [-6.009, 2.824, 8.003], [-18.009, 2.824, 8.003], [-2.003, 2.829, 8.008], [-12.01, 5.648, 9.982], [-16.006, 5.647, 9.984], [-8.015, 5.646, 9.984], [-20.008, 5.661, 9.987], [-4.014, 5.661, 9.986], [-14.011, 1.41, 10.002], [-10.01, 1.41, 10.002], [-18.01, 1.412, 10.011], [-6.011, 1.412, 10.01], [-2.005, 1.418, 10.04], [-12.011, 4.219, 11.984], [-16.009, 4.218, 11.991], [-8.015, 4.218, 11.99], [-20.0, 4.22, 12.004], [-4.025, 4.219, 12.001], [-10.017, 2.796, 12.043], [-14.006, 2.796, 12.042], [-6.031, 2.787, 12.053], [-17.994, 2.788, 12.053], [-2.006, 2.86, 12.044], [-12.012, 0.351, 13.543], [-8.032, 0.348, 13.55], [-15.993, 0.349, 13.551], [-19.928, 0.324, 13.577], [-4.1, 0.323, 13.572], [-10.016, 1.501, 14.114], [-14.008, 1.501, 14.113], [-2.01, 1.409, 14.107], [-6.034, 1.507, 14.145], [-17.992, 1.507, 14.145], [-2.032, 2.14, 16.526], [-2.035, 4.174, 17.131], [-5.376, 4.267, 17.198], [-15.366, 4.279, 17.22], [-18.708, 4.267, 17.2], [-8.718, 4.28, 17.219], [-12.042, 4.277, 17.22], [-0.386, 1.388, 17.552], [-3.683, 1.389, 17.548], [-17.033, 1.418, 17.647], [-7.051, 1.418, 17.644], [-10.384, 1.413, 17.654], [-13.7, 1.412, 17.655], [-0.392, 4.849, 18.862], [-3.68, 4.85, 18.861], [-17.061, 4.879, 18.866], [-7.022, 4.879, 18.865], [-10.375, 4.895, 18.885], [-13.708, 4.895, 18.886], [-5.376, 2.597, 19.006], [-18.706, 2.597, 19.009], [-15.354, 2.591, 19.024], [-8.729, 2.591, 19.023], [-12.042, 2.594, 19.028], [-2.036, 2.616, 19.091], [-13.711, 3.284, 20.842], [-12.042, 0.443, 20.505], [-17.06, 3.284, 20.818], [-15.384, 0.436, 20.499], [-0.37, 3.296, 20.844], [-18.735, 0.439, 20.469], [-3.703, 3.296, 20.843], [-2.037, 0.446, 20.47], [-7.024, 3.284, 20.816], [-5.349, 0.44, 20.468], [-10.372, 3.284, 20.842], [-8.7, 0.436, 20.499], [-15.383, 2.066, 22.369], [-13.714, 5.467, 22.231], [-18.707, 2.057, 22.365], [-17.062, 5.461, 22.217], [-2.036, 2.048, 22.384], [-0.377, 5.47, 22.225], [-5.377, 2.058, 22.364], [-3.696, 5.47, 22.224], [-8.7, 2.066, 22.368], [-7.021, 5.46, 22.217], [-12.042, 2.068, 22.376], [-10.37, 5.467, 22.231], [-13.713, 1.404, 24.156], [-12.042, 4.229, 23.792], [-17.047, 1.397, 24.151], [-15.385, 4.226, 23.79], [-0.366, 1.397, 24.158], [-18.715, 4.22, 23.791], [-3.707, 1.397, 24.158], [-2.037, 4.22, 23.792], [-7.037, 1.397, 24.15], [-5.37, 4.22, 23.792], [-10.37, 1.404, 24.156], [-8.699, 4.226, 23.79], [-15.379, 2.638, 25.714], [-13.713, 4.894, 25.561], [-18.709, 2.636, 25.719], [-17.046, 4.89, 25.561], [-2.037, 2.639, 25.723], [-0.37, 4.886, 25.565], [-5.376, 2.636, 25.72], [-3.703, 4.886, 25.565], [-8.705, 2.638, 25.716], [-7.038, 4.89, 25.562], [-12.042, 2.64, 25.713], [-10.371, 4.894, 25.562], [-13.711, 3.303, 27.482], [-12.042, 0.47, 27.123], [-17.044, 3.304, 27.485], [-15.379, 0.47, 27.125], [-0.367, 3.302, 27.488], [-18.713, 0.469, 27.127], [-3.706, 3.303, 27.489], [-2.036, 0.469, 27.126], [-7.04, 3.305, 27.487], [-5.371, 0.47, 27.128], [-10.373, 3.304, 27.482], [-8.705, 0.471, 27.126], [-15.377, 2.077, 29.047], [-13.711, 5.459, 28.908], [-18.712, 2.075, 29.05], [-17.043, 5.459, 28.91], [-2.036, 2.071, 29.052], [-0.364, 5.46, 28.913], [-5.372, 2.074, 29.052], [-3.706, 5.461, 28.914], [-8.708, 2.077, 29.048], [-7.041, 5.461, 28.911], [-12.042, 2.076, 29.044], [-10.375, 5.46, 28.908], [-13.708, 1.425, 30.775], [-12.044, 4.25, 30.448], [-17.043, 1.427, 30.779], [-15.375, 4.249, 30.45], [-0.367, 1.43, 30.783], [-18.709, 4.249, 30.45], [-3.705, 1.432, 30.784], [-2.035, 4.248, 30.447], [-7.041, 1.432, 30.782], [-5.374, 4.25, 30.449], [-10.377, 1.428, 30.777], [-8.711, 4.25, 30.449]]}}, {"contact_face": "(0001)", "contact_strains_percent": [1.1, -0.9], "area_angstrom2": 113.3, "formula": "Be72Nb60S72Te70", "electron_barrier_eV": 1.52, "hole_barrier_eV": 0.89, "interface_energy_J_per_m2": -0.09, "k_mesh": [4, 2, 1], "largest_force_eV_per_angstrom": 0.093, "relaxation_settled": true, "thickest_mixed_layer_angstrom": 0.0, "contact_atoms": 132, "contact_atoms_over_3.6_angstrom_from_the_semiconductors": 120, "structure_from_the_learned_potential": {"lattice_angstrom": [[-8.005, 5.66, 0.0], [-4.002, -11.32, 0.0], [-0.954, -4.294, 49.697]], "species": ["Nb", "Nb", "Nb", "Nb", "Nb", "Nb", "Nb", "Nb", "Nb", "Nb", "Nb", "Nb", "S", "S", "S", "S", "S", "S", "S", "S", "S", "S", "S", "S", "Be", "Te", "Te", "Te", "Te", "Te", "Be", "Be", "Be", "Be", "Be", "Te", "Te", "Be", "Te", "Be", "Be", "Te", "Te", "Be", "Be", "Be", "Be", "Be", "Be", "Be", "Te", "Te", "Te", "Te", "Te", "Te", "Te", "Te", "Te", "Te", "Be", "Be", "Be", "Be", "Be", "Te", "Te", "Te", "Te", "Te", "Be", "Be", "Be", "Be", "Be", "Te", "Te", "Te", "Te", "Te", "Be", "Be", "Be", "Be", "Be", "Te", "Te", "Te", "Te", "Te", "Be", "Be", "Be", "Be", "Be", "Te", "Te", "Te", "Te", "Te", "Be", "Be", "Be", "Be", "Be", "Te", "Te", "Te", "Te", "Te", "Be", "Be", "Be", "Be", "Be", "Te", "Te", "Te", "Te", "Te", "Be", "Be", "Be", "Be", "Be", "Te", "Te", "Te", "Te", "Te", "Be", "Be", "Be", "Be", "Be", "Be", "Be", "Be", "Be", "Be", "Te", "Te", "Te", "Te", "Te", "Te", "Te", "Te", "Te", "Te", "Be", "Be", "Be", "Be", "Be", "Be", "Be", "Be", "Be", "Be", "Te", "Te", "Te", "Te", "Te", "Be", "S", "S", "S", "S", "S", "S", "S", "S", "S", "S", "S", "S", "Nb", "Nb", "Nb", "Nb", "Nb", "Nb", "Nb", "Nb", "Nb", "Nb", "Nb", "Nb", "S", "S", "S", "S", "S", "S", "S", "S", "S", "S", "S", "S", "Nb", "Nb", "Nb", "Nb", "Nb", "Nb", "Nb", "Nb", "Nb", "Nb", "Nb", "Nb", "S", "S", "S", "S", "S", "S", "S", "S", "S", "S", "S", "S", "Nb", "Nb", "Nb", "Nb", "Nb", "Nb", "Nb", "Nb", "Nb", "Nb", "Nb", "Nb", "S", "S", "S", "S", "S", "S", "S", "S", "S", "S", "S", "S", "Nb", "Nb", "Nb", "Nb", "Nb", "Nb", "Nb", "Nb", "Nb", "Nb", "Nb", "Nb", "S", "S", "S", "S", "S", "S", "S", "S", "S", "S", "S", "S"], "cartesian_positions_angstrom": [[-8.33, -7.033, -17.282], [-10.38, -1.424, -17.135], [-2.296, -4.176, -17.201], [-1.698, -0.458, -17.124], [-7.645, -0.399, -17.194], [-10.992, -5.128, -17.197], [-4.977, -2.285, -17.183], [-6.992, 3.278, -17.126], [-5.65, -8.916, -17.186], [-7.65, -3.33, -17.102], [-5.038, -5.167, -17.094], [-4.367, 1.423, -17.102], [-2.939, -2.248, -15.814], [-8.273, 1.525, -15.796], [-5.622, -0.353, -15.799], [-3.621, -8.864, -15.797], [-6.305, -6.961, -15.734], [-8.936, -5.11, -15.72], [-7.972, 4.793, -15.503], [-8.639, -1.808, -15.497], [-3.273, -5.554, -15.47], [-2.624, 1.024, -15.438], [-5.932, -3.652, -15.406], [-5.262, 2.964, -15.398], [-8.09, -6.713, -14.682], [-3.991, -1.303, -12.185], [-3.995, -6.988, -12.173], [-7.999, -7.068, -12.156], [-7.987, -1.278, -12.126], [-8.017, 4.339, -12.092], [-5.926, -8.173, -11.572], [-5.988, -2.422, -11.577], [-9.984, -2.417, -11.559], [-6.07, 3.168, -11.544], [-2.027, -2.446, -11.53], [-5.984, -4.237, -10.029], [-10.004, -4.237, -10.02], [-4.0, -0.042, -10.084], [-2.006, -4.258, -9.995], [-7.992, -5.598, -10.077], [-4.002, -5.693, -10.075], [-1.998, 1.396, -9.988], [-5.994, 1.401, -9.983], [-8.006, -0.016, -10.039], [-7.992, 5.638, -10.029], [-6.002, -2.829, -7.994], [-2.007, -2.831, -7.99], [-9.998, -2.825, -7.989], [-5.999, -8.482, -7.99], [-5.998, 2.84, -7.986], [-7.998, -7.054, -8.054], [-4.001, -1.409, -8.018], [-3.998, -7.071, -8.018], [-8.0, -1.41, -8.004], [-8.003, 4.248, -7.999], [-6.004, -4.245, -6.004], [-6.004, 1.415, -6.004], [-2.001, -4.245, -6.004], [-6.004, -9.905, -6.004], [-10.006, -4.245, -6.004], [-4.002, 0.0, -6.004], [-8.005, -5.66, -6.004], [0.0, 0.0, -6.004], [-4.002, -5.66, -6.004], [-8.005, 0.0, -6.004], [-4.002, -1.415, -4.002], [-8.005, -7.075, -4.002], [-8.005, 4.245, -4.002], [-4.002, -7.075, -4.002], [-8.005, -1.415, -4.002], [-6.004, -8.49, -4.002], [-6.004, -2.83, -4.002], [-10.006, -2.83, -4.002], [-2.001, -2.83, -4.002], [-6.004, 2.83, -4.002], [-6.004, -9.905, -2.001], [-6.004, -4.245, -2.001], [-10.006, -4.245, -2.001], [-2.001, -4.245, -2.001], [-6.004, 1.415, -2.001], [-4.002, -5.66, -2.001], [-4.002, 0.0, -2.001], [-8.005, 0.0, -2.001], [-4.002, -11.32, -2.001], [-8.005, -5.66, -2.001], [-4.002, -7.075, 0.0], [-4.002, -1.415, 0.0], [-8.005, -1.415, 0.0], [-8.005, 4.245, 0.0], [-8.005, -7.075, 0.0], [-2.001, -2.83, 0.0], [-6.004, -8.49, 0.0], [-6.004, 2.83, 0.0], [-10.006, -2.83, 0.0], [-6.004, -2.83, 0.0], [-2.001, -4.245, 2.001], [-6.004, -9.905, 2.001], [-6.004, 1.415, 2.001], [-10.006, -4.245, 2.001], [-6.004, -4.245, 2.001], [-4.002, -11.32, 2.001], [-4.002, -5.66, 2.001], [-8.005, -5.66, 2.001], [-8.005, 0.0, 2.001], [-4.002, 0.0, 2.001], [-8.005, 4.245, 4.002], [-4.002, -7.075, 4.002], [-8.005, -7.075, 4.002], [-8.005, -1.415, 4.002], [-4.002, -1.415, 4.002], [-10.006, -2.83, 4.002], [-2.001, -2.83, 4.002], [-6.004, -2.83, 4.002], [-6.004, 2.83, 4.002], [-6.004, -8.49, 4.002], [-10.006, -4.245, 6.004], [-2.001, -4.245, 6.004], [-6.004, -4.245, 6.004], [-6.004, 1.415, 6.004], [-6.004, -9.905, 6.004], [-8.005, 0.0, 6.004], [-4.002, -11.32, 6.004], [-4.002, 0.0, 6.004], [-8.005, -5.66, 6.004], [-4.002, -5.66, 6.004], [-8.008, -1.422, 7.996], [-4.003, -1.419, 7.998], [-8.009, -7.084, 8.001], [-4.005, -7.083, 8.0], [-8.01, 4.243, 8.002], [-6.008, -2.834, 8.004], [-10.009, -2.836, 8.007], [-6.01, 2.824, 8.008], [-2.006, -2.835, 8.008], [-6.007, -8.494, 8.013], [-8.016, -0.006, 9.984], [-4.01, -5.662, 9.985], [-8.011, -5.664, 9.984], [-4.011, -0.001, 9.985], [-8.007, 5.659, 9.992], [-6.01, -4.247, 10.006], [-2.008, -4.242, 10.016], [-6.01, 1.413, 10.014], [-10.011, -4.245, 10.015], [-2.007, 1.426, 10.046], [-4.018, -1.444, 11.984], [-8.022, -1.425, 11.997], [-8.002, 4.216, 11.998], [-4.003, -7.077, 12.015], [-8.029, -7.078, 12.016], [-6.033, -2.859, 12.048], [-6.016, -8.427, 12.048], [-10.016, -2.857, 12.06], [-6.004, 2.785, 12.068], [-2.012, -2.867, 12.077], [-8.035, 0.372, 13.546], [-4.101, 0.316, 13.547], [-4.015, -5.26, 13.548], [-11.917, -5.334, 13.554], [-8.013, -5.262, 13.552], [-2.007, 1.41, 14.093], [-6.017, -4.14, 14.129], [-2.014, -4.151, 14.159], [-6.03, 1.499, 14.165], [-10.003, -4.125, 14.174], [-2.034, 1.756, 16.568], [-3.983, 1.799, 17.379], [-1.343, -0.078, 17.39], [-10.008, -1.043, 17.385], [-6.662, 3.705, 17.41], [-4.661, -4.816, 17.41], [-7.346, -2.916, 17.414], [-7.694, -6.22, 17.678], [-5.024, -8.138, 17.685], [-4.355, -1.53, 17.716], [-7.011, 0.369, 17.759], [-10.339, -4.362, 17.76], [-1.682, -3.402, 17.799], [-4.903, 3.332, 19.055], [-4.959, 0.386, 19.133], [-7.639, 2.301, 19.132], [-5.718, -6.179, 19.123], [-5.601, -3.308, 19.062], [-2.36, -1.455, 19.146], [-8.309, -4.336, 19.136], [-2.961, -8.11, 19.135], [-8.293, -1.405, 19.065], [-7.604, 5.215, 19.074], [-2.933, -5.209, 19.065], [-2.27, 1.428, 19.161], [-6.554, -4.648, 20.956], [-9.227, -2.757, 20.956], [-9.568, -6.076, 20.709], [-5.881, 1.96, 20.946], [-6.229, -1.347, 20.702], [-3.9, -6.539, 20.941], [-4.224, -9.837, 20.722], [-8.565, 3.848, 20.954], [-8.899, 0.537, 20.711], [-6.901, -7.943, 20.723], [-3.24, 0.056, 20.994], [-3.561, -3.238, 20.703], [-8.586, -4.68, 22.517], [-3.25, -8.436, 22.518], [-7.334, 5.574, 22.452], [-7.909, 1.932, 22.516], [-7.998, -1.017, 22.448], [-5.902, -6.564, 22.522], [-1.996, 1.81, 22.457], [-2.576, -1.86, 22.529], [-2.665, -4.8, 22.447], [-4.672, 3.691, 22.454], [-5.262, 0.044, 22.53], [-5.326, -2.906, 22.445], [-7.693, -6.25, 24.208], [-10.363, -4.36, 24.204], [-6.692, 3.658, 24.083], [-7.034, 0.355, 24.218], [-7.359, -2.946, 24.075], [-5.024, -8.136, 24.214], [-1.355, -0.116, 24.075], [-1.687, -3.426, 24.213], [-10.026, -1.057, 24.078], [-4.024, 1.772, 24.078], [-4.361, -1.534, 24.214], [-4.687, -4.83, 24.078], [-8.476, -4.517, 25.82], [-3.128, -8.286, 25.822], [-7.46, 5.406, 25.818], [-7.796, 2.096, 25.827], [-8.136, -1.204, 25.824], [-5.794, -6.397, 25.821], [-2.125, 1.626, 25.821], [-2.463, -1.681, 25.823], [-2.792, -4.978, 25.823], [-4.795, 3.51, 25.819], [-5.128, 0.212, 25.818], [-5.457, -3.095, 25.822], [-6.57, -4.658, 27.425], [-9.237, -2.774, 27.43], [-9.573, -6.08, 27.574], [-5.893, 1.952, 27.436], [-6.231, -1.355, 27.565], [-3.896, -6.54, 27.435], [-4.233, -9.848, 27.576], [-8.562, 3.848, 27.432], [-8.901, 0.534, 27.574], [-6.899, -7.96, 27.568], [-3.228, 0.068, 27.432], [-3.561, -3.242, 27.568], [-8.347, -4.346, 29.119], [-3.005, -8.11, 29.126], [-7.595, 5.213, 29.215], [-7.672, 2.282, 29.123], [-8.26, -1.4, 29.184], [-5.68, -6.223, 29.122], [-2.259, 1.442, 29.204], [-2.332, -1.498, 29.123], [-2.925, -5.161, 29.197], [-4.916, 3.321, 29.205], [-5.005, 0.378, 29.124], [-5.593, -3.286, 29.182], [-7.697, -6.264, 30.692], [-10.366, -4.37, 30.686], [-6.676, 3.645, 30.948], [-7.053, 0.342, 30.659], [-7.352, -2.95, 30.921], [-5.034, -8.142, 30.693], [-1.376, -0.111, 30.953], [-1.693, -3.418, 30.689], [-10.015, -1.053, 30.928], [-4.026, 1.757, 30.959], [-4.362, -1.57, 30.666], [-4.696, -4.828, 30.935]]}, "structure_relaxed_in_r2scan": {"lattice_angstrom": [[-8.005, 5.66, 0.0], [-4.002, -11.32, 0.0], [-0.969, -4.301, 49.734]], "species": ["Nb", "Nb", "Nb", "Nb", "Nb", "Nb", "Nb", "Nb", "Nb", "Nb", "Nb", "Nb", "S", "S", "S", "S", "S", "S", "S", "S", "S", "S", "S", "S", "Be", "Te", "Te", "Te", "Te", "Te", "Be", "Be", "Be", "Be", "Be", "Te", "Te", "Be", "Te", "Be", "Be", "Te", "Te", "Be", "Be", "Be", "Be", "Be", "Be", "Be", "Te", "Te", "Te", "Te", "Te", "Te", "Te", "Te", "Te", "Te", "Be", "Be", "Be", "Be", "Be", "Te", "Te", "Te", "Te", "Te", "Be", "Be", "Be", "Be", "Be", "Te", "Te", "Te", "Te", "Te", "Be", "Be", "Be", "Be", "Be", "Te", "Te", "Te", "Te", "Te", "Be", "Be", "Be", "Be", "Be", "Te", "Te", "Te", "Te", "Te", "Be", "Be", "Be", "Be", "Be", "Te", "Te", "Te", "Te", "Te", "Be", "Be", "Be", "Be", "Be", "Te", "Te", "Te", "Te", "Te", "Be", "Be", "Be", "Be", "Be", "Te", "Te", "Te", "Te", "Te", "Be", "Be", "Be", "Be", "Be", "Be", "Be", "Be", "Be", "Be", "Te", "Te", "Te", "Te", "Te", "Te", "Te", "Te", "Te", "Te", "Be", "Be", "Be", "Be", "Be", "Be", "Be", "Be", "Be", "Be", "Te", "Te", "Te", "Te", "Te", "Be", "S", "S", "S", "S", "S", "S", "S", "S", "S", "S", "S", "S", "Nb", "Nb", "Nb", "Nb", "Nb", "Nb", "Nb", "Nb", "Nb", "Nb", "Nb", "Nb", "S", "S", "S", "S", "S", "S", "S", "S", "S", "S", "S", "S", "Nb", "Nb", "Nb", "Nb", "Nb", "Nb", "Nb", "Nb", "Nb", "Nb", "Nb", "Nb", "S", "S", "S", "S", "S", "S", "S", "S", "S", "S", "S", "S", "Nb", "Nb", "Nb", "Nb", "Nb", "Nb", "Nb", "Nb", "Nb", "Nb", "Nb", "Nb", "S", "S", "S", "S", "S", "S", "S", "S", "S", "S", "S", "S", "Nb", "Nb", "Nb", "Nb", "Nb", "Nb", "Nb", "Nb", "Nb", "Nb", "Nb", "Nb", "S", "S", "S", "S", "S", "S", "S", "S", "S", "S", "S", "S"], "cartesian_positions_angstrom": [[-8.325, -7.032, -17.356], [-10.346, -1.397, -17.2], [-2.284, -4.162, -17.288], [-1.651, -0.412, -17.181], [-7.636, -0.4, -17.283], [-10.971, -5.114, -17.286], [-4.963, -2.276, -17.263], [-6.978, 3.323, -17.196], [-5.633, -8.898, -17.272], [-7.644, -3.293, -17.181], [-5.007, -5.143, -17.175], [-4.332, 1.45, -17.173], [-2.909, -2.216, -15.903], [-8.248, 1.552, -15.893], [-5.597, -0.325, -15.881], [-3.59, -8.833, -15.88], [-6.282, -6.935, -15.808], [-8.913, -5.084, -15.798], [-7.934, 4.827, -15.545], [-8.62, -1.791, -15.541], [-3.262, -5.538, -15.529], [-2.602, 1.06, -15.495], [-5.927, -3.644, -15.485], [-5.251, 2.975, -15.452], [-8.073, -6.694, -14.79], [-3.994, -1.306, -12.168], [-3.994, -6.984, -12.157], [-7.998, -7.061, -12.18], [-7.99, -1.281, -12.103], [-8.015, 4.336, -12.084], [-5.939, -8.175, -11.589], [-5.989, -2.43, -11.566], [-9.987, -2.429, -11.55], [-6.052, 3.158, -11.561], [-2.022, -2.459, -11.536], [-5.989, -4.247, -10.019], [-10.001, -4.247, -10.01], [-3.998, -0.034, -10.078], [-2.007, -4.262, -9.988], [-7.993, -5.62, -10.082], [-4.0, -5.689, -10.069], [-1.998, 1.397, -9.991], [-5.994, 1.399, -9.98], [-8.004, -0.012, -10.033], [-7.995, 5.64, -10.03], [-6.002, -2.829, -7.994], [-2.006, -2.829, -7.99], [-9.998, -2.825, -7.99], [-5.998, -8.485, -7.994], [-5.999, 2.839, -7.989], [-7.999, -7.057, -8.048], [-4.002, -1.407, -8.015], [-4.0, -7.069, -8.014], [-8.001, -1.408, -8.001], [-8.004, 4.251, -7.998], [-6.004, -4.245, -6.004], [-6.004, 1.415, -6.004], [-2.001, -4.245, -6.004], [-6.004, -9.905, -6.004], [-10.006, -4.245, -6.004], [-4.002, 0.0, -6.004], [-8.005, -5.66, -6.004], [0.0, 0.0, -6.004], [-4.002, -5.66, -6.004], [-8.005, 0.0, -6.004], [-4.002, -1.415, -4.002], [-8.005, -7.075, -4.002], [-8.005, 4.245, -4.002], [-4.002, -7.075, -4.002], [-8.005, -1.415, -4.002], [-6.004, -8.49, -4.002], [-6.004, -2.83, -4.002], [-10.006, -2.83, -4.002], [-2.001, -2.83, -4.002], [-6.004, 2.83, -4.002], [-6.004, -9.905, -2.001], [-6.004, -4.245, -2.001], [-10.006, -4.245, -2.001], [-2.001, -4.245, -2.001], [-6.004, 1.415, -2.001], [-4.002, -5.66, -2.001], [-4.002, 0.0, -2.001], [-8.005, 0.0, -2.001], [-4.002, -11.32, -2.001], [-8.005, -5.66, -2.001], [-4.002, -7.075, 0.0], [-4.002, -1.415, 0.0], [-8.005, -1.415, 0.0], [-8.005, 4.245, 0.0], [-8.005, -7.075, 0.0], [-2.001, -2.83, 0.0], [-6.004, -8.49, 0.0], [-6.004, 2.83, 0.0], [-10.006, -2.83, 0.0], [-6.004, -2.83, 0.0], [-2.001, -4.245, 2.001], [-6.004, -9.905, 2.001], [-6.004, 1.415, 2.001], [-10.006, -4.245, 2.001], [-6.004, -4.245, 2.001], [-4.002, -11.32, 2.001], [-4.002, -5.66, 2.001], [-8.005, -5.66, 2.001], [-8.005, 0.0, 2.001], [-4.002, 0.0, 2.001], [-8.005, 4.245, 4.002], [-4.002, -7.075, 4.002], [-8.005, -7.075, 4.002], [-8.005, -1.415, 4.002], [-4.002, -1.415, 4.002], [-10.006, -2.83, 4.002], [-2.001, -2.83, 4.002], [-6.004, -2.83, 4.002], [-6.004, 2.83, 4.002], [-6.004, -8.49, 4.002], [-10.006, -4.245, 6.004], [-2.001, -4.245, 6.004], [-6.004, -4.245, 6.004], [-6.004, 1.415, 6.004], [-6.004, -9.905, 6.004], [-8.005, 0.0, 6.004], [-4.002, -11.32, 6.004], [-4.002, 0.0, 6.004], [-8.005, -5.66, 6.004], [-4.002, -5.66, 6.004], [-8.006, -1.423, 7.991], [-4.004, -1.42, 7.993], [-8.007, -7.085, 7.999], [-4.007, -7.088, 7.997], [-8.011, 4.241, 7.996], [-6.007, -2.838, 8.007], [-10.006, -2.837, 7.999], [-6.008, 2.825, 8.004], [-2.006, -2.838, 8.002], [-6.007, -8.5, 8.02], [-8.009, -0.01, 9.979], [-4.016, -5.673, 9.984], [-8.004, -5.672, 9.987], [-4.016, -0.01, 9.983], [-8.003, 5.654, 9.986], [-6.011, -4.254, 10.007], [-2.009, -4.255, 9.994], [-6.009, 1.413, 10.002], [-10.008, -4.252, 9.992], [-2.01, 1.409, 10.052], [-4.024, -1.463, 11.965], [-8.01, -1.441, 11.977], [-8.002, 4.206, 11.977], [-4.016, -7.102, 12.001], [-8.015, -7.093, 12.014], [-6.025, -2.881, 12.06], [-6.02, -8.477, 12.079], [-10.011, -2.852, 12.012], [-5.998, 2.785, 12.051], [-2.01, -2.87, 12.032], [-8.022, 0.359, 13.529], [-4.1, 0.272, 13.56], [-4.029, -5.283, 13.536], [-11.949, -5.358, 13.561], [-7.997, -5.28, 13.563], [-2.035, 1.34, 14.162], [-6.011, -4.143, 14.157], [-2.019, -4.169, 14.082], [-6.023, 1.502, 14.131], [-10.007, -4.132, 14.079], [-2.156, 1.574, 16.732], [-3.97, 1.796, 17.732], [-1.351, -0.061, 17.754], [-10.02, -1.036, 17.822], [-6.678, 3.681, 17.818], [-4.667, -4.822, 17.819], [-7.36, -2.932, 17.826], [-7.667, -6.202, 17.43], [-5.009, -8.103, 17.395], [-4.348, -1.496, 17.421], [-7.006, 0.39, 17.47], [-10.348, -4.312, 17.5], [-1.656, -3.352, 17.495], [-4.636, 3.748, 19.208], [-5.244, 0.016, 19.11], [-7.931, 1.906, 19.144], [-5.941, -6.586, 19.115], [-5.309, -2.876, 19.186], [-2.636, -1.845, 19.126], [-8.611, -4.736, 19.124], [-3.289, -8.452, 19.143], [-7.978, -0.993, 19.222], [-7.294, 5.61, 19.228], [-2.626, -4.762, 19.228], [-1.935, 1.888, 19.293], [-6.562, -4.645, 20.748], [-9.235, -2.764, 20.738], [-9.556, -6.063, 21.028], [-5.872, 1.963, 20.724], [-6.207, -1.337, 21.025], [-3.9, -6.521, 20.758], [-4.204, -9.814, 21.058], [-8.576, 3.86, 20.736], [-8.894, 0.54, 21.035], [-6.881, -7.918, 21.054], [-3.212, 0.104, 20.725], [-3.557, -3.208, 21.024], [-8.326, -4.279, 22.49], [-2.96, -8.062, 22.494], [-7.604, 5.211, 22.564], [-7.641, 2.314, 22.478], [-8.251, -1.408, 22.557], [-5.631, -6.161, 22.506], [-2.259, 1.436, 22.584], [-2.312, -1.455, 22.488], [-2.947, -5.141, 22.565], [-4.93, 3.314, 22.566], [-4.97, 0.434, 22.486], [-5.578, -3.283, 22.574], [-7.691, -6.235, 24.018], [-10.36, -4.35, 24.022], [-6.689, 3.67, 24.341], [-7.019, 0.37, 24.013], [-7.352, -2.932, 24.345], [-5.014, -8.122, 24.022], [-1.352, -0.103, 24.349], [-1.682, -3.4, 24.015], [-10.016, -1.038, 24.334], [-4.019, 1.785, 24.352], [-4.35, -1.514, 24.02], [-4.684, -4.813, 24.361], [-8.597, -4.688, 25.793], [-3.249, -8.459, 25.803], [-7.321, 5.612, 25.868], [-7.923, 1.917, 25.798], [-7.986, -0.992, 25.866], [-5.927, -6.576, 25.791], [-1.975, 1.835, 25.874], [-2.586, -1.853, 25.795], [-2.638, -4.765, 25.867], [-4.647, 3.722, 25.869], [-5.257, 0.035, 25.794], [-5.313, -2.873, 25.873], [-6.552, -4.636, 27.307], [-9.221, -2.752, 27.322], [-9.556, -6.05, 27.653], [-5.884, 1.973, 27.319], [-6.221, -1.329, 27.651], [-3.883, -6.519, 27.325], [-4.216, -9.821, 27.658], [-8.551, 3.859, 27.324], [-8.886, 0.559, 27.652], [-6.887, -7.933, 27.653], [-3.212, 0.084, 27.316], [-3.546, -3.217, 27.65], [-8.295, -4.292, 29.097], [-2.964, -8.047, 29.105], [-7.603, 5.208, 29.193], [-7.636, 2.33, 29.104], [-8.282, -1.401, 29.179], [-5.648, -6.152, 29.096], [-2.271, 1.434, 29.188], [-2.299, -1.443, 29.101], [-2.928, -5.172, 29.188], [-4.931, 3.317, 29.187], [-4.964, 0.44, 29.082], [-5.607, -3.3, 29.173], [-7.682, -6.24, 30.639], [-10.35, -4.34, 30.633], [-6.67, 3.668, 30.941], [-7.028, 0.364, 30.609], [-7.341, -2.928, 30.921], [-5.022, -8.11, 30.637], [-1.362, -0.092, 30.949], [-1.681, -3.393, 30.643], [-10.006, -1.026, 30.934], [-4.022, 1.774, 30.952], [-4.356, -1.533, 30.614], [-4.678, -4.802, 30.934]]}}, {"contact_face": "(0001)", "contact_strains_percent": [-0.9, -2.9], "area_angstrom2": 90.6, "formula": "Be60Nb50S60Te60", "electron_barrier_eV": 2.21, "hole_barrier_eV": 0.2, "interface_energy_J_per_m2": 0.13, "k_mesh": [6, 2, 1], "largest_force_eV_per_angstrom": 0.11, "relaxation_settled": true, "thickest_mixed_layer_angstrom": 0.0, "contact_atoms": 110, "contact_atoms_over_3.6_angstrom_from_the_semiconductors": 110, "structure_from_the_learned_potential": {"lattice_angstrom": [[0.0, 5.66, 0.0], [-16.009, 0.0, 0.0], [-6.277, 1.869, 52.151]], "species": ["Nb", "Nb", "Nb", "Nb", "Nb", "Nb", "Nb", "Nb", "Nb", "Nb", "S", "S", "S", "S", "S", "S", "S", "S", "S", "S", "Te", "Te", "Te", "Te", "Be", "Be", "Be", "Be", "Be", "Be", "Be", "Be", "Te", "Te", "Te", "Te", "Te", "Te", "Te", "Te", "Be", "Be", "Be", "Be", "Be", "Be", "Be", "Be", "Te", "Te", "Te", "Te", "Te", "Te", "Te", "Te", "Be", "Be", "Be", "Be", "Te", "Te", "Te", "Te", "Be", "Be", "Be", "Be", "Te", "Te", "Te", "Te", "Be", "Be", "Be", "Be", "Te", "Te", "Te", "Te", "Be", "Be", "Be", "Be", "Te", "Te", "Te", "Te", "Be", "Be", "Be", "Be", "Te", "Te", "Te", "Te", "Be", "Be", "Be", "Be", "Te", "Te", "Te", "Te", "Be", "Be", "Be", "Be", "Te", "Te", "Te", "Te", "Be", "Be", "Be", "Be", "Be", "Be", "Be", "Be", "Te", "Te", "Te", "Te", "Te", "Te", "Te", "Te", "Be", "Be", "Be", "Be", "Be", "Be", "Be", "Be", "Te", "Te", "Te", "Te", "S", "S", "S", "S", "S", "S", "S", "S", "S", "S", "Nb", "Nb", "Nb", "Nb", "Nb", "Nb", "Nb", "Nb", "Nb", "Nb", "S", "S", "S", "S", "S", "S", "S", "S", "S", "S", "Nb", "Nb", "Nb", "Nb", "Nb", "Nb", "Nb", "Nb", "Nb", "Nb", "S", "S", "S", "S", "S", "S", "S", "S", "S", "S", "Nb", "Nb", "Nb", "Nb", "Nb", "Nb", "Nb", "Nb", "Nb", "Nb", "S", "S", "S", "S", "S", "S", "S", "S", "S", "S", "Nb", "Nb", "Nb", "Nb", "Nb", "Nb", "Nb", "Nb", "Nb", "Nb", "S", "S", "S", "S", "S", "S", "S", "S", "S", "S"], "cartesian_positions_angstrom": [[-7.902, 4.678, -19.203], [-11.104, 4.686, -19.199], [-4.7, 4.683, -19.2], [-3.103, 1.534, -19.23], [-12.703, 1.534, -19.231], [-9.5, 1.537, -19.23], [0.102, 1.532, -19.232], [-6.304, 1.537, -19.23], [-14.304, 4.698, -19.193], [-1.499, 4.696, -19.194], [-14.308, 2.65, -17.766], [-1.501, 2.649, -17.764], [-4.703, 2.643, -17.751], [-11.106, 2.645, -17.754], [-7.904, 2.641, -17.746], [-6.305, 5.454, -17.545], [-9.501, 5.455, -17.545], [-12.7, 5.461, -17.531], [-3.106, 5.459, -17.534], [0.101, 5.462, -17.526], [-2.0, 1.526, -14.159], [-5.999, 1.532, -14.161], [-14.003, 1.522, -14.153], [-9.999, 1.528, -14.158], [0.0, 0.399, -13.564], [-4.002, 0.404, -13.554], [-7.999, 0.41, -13.546], [-12.001, 0.403, -13.554], [-1.997, 2.821, -12.079], [-14.005, 2.821, -12.077], [-6.0, 2.823, -12.078], [-10.003, 2.823, -12.077], [0.005, 4.247, -12.008], [-3.998, 4.248, -12.006], [-8.0, 4.251, -12.004], [-12.003, 4.248, -12.005], [-1.996, 1.428, -10.021], [-5.999, 1.428, -10.021], [-10.004, 1.427, -10.021], [-14.005, 1.427, -10.02], [0.003, 5.664, -9.996], [-3.998, 5.666, -9.995], [-12.005, 5.664, -9.993], [-8.002, 5.667, -9.993], [-2.001, 2.829, -8.013], [-6.003, 2.828, -8.013], [-10.004, 2.828, -8.013], [-14.007, 2.829, -8.013], [0.002, 4.245, -7.999], [-4.001, 4.245, -7.999], [-12.004, 4.244, -7.997], [-8.002, 4.245, -7.998], [-14.008, 1.415, -6.004], [-10.006, 1.415, -6.004], [-6.004, 1.415, -6.004], [-2.001, 1.415, -6.004], [-12.007, 0.0, -6.004], [-8.005, 0.0, -6.004], [-4.002, 0.0, -6.004], [0.0, 0.0, -6.004], [-12.007, 4.245, -4.002], [-8.005, 4.245, -4.002], [-4.002, 4.245, -4.002], [0.0, 4.245, -4.002], [-10.006, 2.83, -4.002], [-6.004, 2.83, -4.002], [-2.001, 2.83, -4.002], [-14.008, 2.83, -4.002], [-10.006, 1.415, -2.001], [-6.004, 1.415, -2.001], [-2.001, 1.415, -2.001], [-14.008, 1.415, -2.001], [-8.005, 0.0, -2.001], [-4.002, 0.0, -2.001], [0.0, 0.0, -2.001], [-12.007, 0.0, -2.001], [-8.005, 4.245, 0.0], [-4.002, 4.245, 0.0], [0.0, 4.245, 0.0], [-12.007, 4.245, 0.0], [-6.004, 2.83, 0.0], [-2.001, 2.83, 0.0], [-14.008, 2.83, 0.0], [-10.006, 2.83, 0.0], [-6.004, 1.415, 2.001], [-2.001, 1.415, 2.001], [-14.008, 1.415, 2.001], [-10.006, 1.415, 2.001], [-4.002, 0.0, 2.001], [0.0, 0.0, 2.001], [-12.007, 0.0, 2.001], [-8.005, 0.0, 2.001], [-4.002, 4.245, 4.002], [0.0, 4.245, 4.002], [-12.007, 4.245, 4.002], [-8.005, 4.245, 4.002], [-2.001, 2.83, 4.002], [-14.008, 2.83, 4.002], [-10.006, 2.83, 4.002], [-6.004, 2.83, 4.002], [-2.001, 1.415, 6.004], [-14.008, 1.415, 6.004], [-10.006, 1.415, 6.004], [-6.004, 1.415, 6.004], [0.0, 0.0, 6.004], [-12.007, 0.0, 6.004], [-8.005, 0.0, 6.004], [-4.002, 0.0, 6.004], [-8.008, 4.246, 7.999], [-0.002, 4.246, 8.0], [-12.009, 4.247, 8.0], [-4.005, 4.247, 8.0], [-10.009, 2.83, 8.012], [-2.004, 2.83, 8.012], [-14.011, 2.83, 8.012], [-6.007, 2.831, 8.011], [-8.009, 5.666, 9.992], [-12.011, 5.666, 9.994], [-0.006, 5.666, 9.995], [-4.009, 5.667, 9.993], [-14.013, 1.426, 10.017], [-10.009, 1.427, 10.018], [-2.007, 1.428, 10.018], [-6.008, 1.43, 10.018], [-8.014, 4.245, 12.003], [-12.014, 4.248, 12.007], [-0.008, 4.249, 12.01], [-4.01, 4.246, 12.005], [-14.017, 2.824, 12.071], [-2.009, 2.824, 12.074], [-10.016, 2.822, 12.074], [-6.012, 2.824, 12.075], [-8.011, 0.403, 13.541], [-4.016, 0.402, 13.547], [-12.014, 0.398, 13.557], [-0.014, 0.397, 13.564], [-14.016, 1.524, 14.146], [-2.018, 1.526, 14.152], [-10.009, 1.524, 14.154], [-6.014, 1.529, 14.159], [-15.784, 5.469, 17.495], [-12.576, 5.466, 17.496], [-2.98, 5.461, 17.503], [-6.178, 5.455, 17.507], [-9.374, 5.458, 17.505], [-7.779, 2.619, 17.704], [-4.575, 2.62, 17.709], [-10.982, 2.623, 17.722], [-1.373, 2.625, 17.732], [-14.183, 2.627, 17.74], [-6.18, 3.717, 19.192], [-7.774, 0.585, 19.161], [-4.58, 0.583, 19.162], [-10.973, 0.579, 19.161], [-9.373, 3.721, 19.194], [-14.178, 0.572, 19.16], [-1.377, 0.576, 19.162], [-2.984, 3.728, 19.197], [-12.576, 3.738, 19.2], [-15.786, 3.742, 19.202], [-1.38, 4.531, 21.033], [-15.786, 1.697, 20.894], [-4.582, 4.529, 21.03], [-2.98, 1.695, 20.897], [-7.778, 4.529, 21.029], [-6.18, 1.695, 20.899], [-10.977, 4.53, 21.031], [-9.379, 1.695, 20.898], [-14.182, 4.532, 21.034], [-12.581, 1.696, 20.895], [-2.981, 3.424, 22.669], [-1.375, 0.895, 22.626], [-6.18, 3.425, 22.668], [-4.577, 0.89, 22.628], [-9.378, 3.425, 22.668], [-7.778, 0.888, 22.628], [-12.58, 3.424, 22.669], [-10.979, 0.893, 22.627], [-15.786, 3.423, 22.669], [-14.182, 0.897, 22.626], [-1.378, 2.61, 24.393], [-15.784, 5.442, 24.31], [-4.58, 2.608, 24.394], [-2.976, 5.44, 24.312], [-7.78, 2.607, 24.394], [-6.178, 5.439, 24.315], [-10.982, 2.608, 24.393], [-9.38, 5.44, 24.314], [-14.184, 2.61, 24.393], [-12.582, 5.441, 24.311], [-2.978, 3.573, 26.061], [-1.374, 0.735, 26.057], [-6.18, 3.571, 26.062], [-4.576, 0.736, 26.058], [-9.381, 3.572, 26.062], [-7.778, 0.736, 26.058], [-12.583, 3.573, 26.061], [-10.98, 0.735, 26.057], [-15.785, 3.574, 26.061], [-14.182, 0.734, 26.057], [-1.375, 4.529, 27.729], [-15.782, 1.694, 27.796], [-4.578, 4.529, 27.729], [-2.975, 1.694, 27.798], [-7.78, 4.528, 27.729], [-6.177, 1.694, 27.799], [-10.982, 4.528, 27.729], [-9.379, 1.693, 27.798], [-14.183, 4.528, 27.728], [-12.581, 1.693, 27.796], [-2.975, 3.71, 29.449], [-1.375, 0.59, 29.49], [-6.178, 3.711, 29.449], [-4.576, 0.589, 29.491], [-9.381, 3.709, 29.449], [-7.777, 0.588, 29.491], [-12.582, 3.706, 29.448], [-10.979, 0.589, 29.49], [-15.783, 3.707, 29.448], [-14.181, 0.59, 29.49], [-1.374, 2.605, 31.088], [-15.785, 5.438, 31.217], [-4.576, 2.606, 31.086], [-2.977, 5.441, 31.221], [-7.78, 2.606, 31.087], [-6.178, 5.442, 31.222], [-10.982, 2.605, 31.088], [-9.379, 5.44, 31.22], [-14.182, 2.604, 31.088], [-12.582, 5.437, 31.217]]}, "structure_relaxed_in_r2scan": {"lattice_angstrom": [[0.0, 5.66, 0.0], [-16.009, 0.0, 0.0], [-6.252, 1.789, 52.435]], "species": ["Nb", "Nb", "Nb", "Nb", "Nb", "Nb", "Nb", "Nb", "Nb", "Nb", "S", "S", "S", "S", "S", "S", "S", "S", "S", "S", "Te", "Te", "Te", "Te", "Be", "Be", "Be", "Be", "Be", "Be", "Be", "Be", "Te", "Te", "Te", "Te", "Te", "Te", "Te", "Te", "Be", "Be", "Be", "Be", "Be", "Be", "Be", "Be", "Te", "Te", "Te", "Te", "Te", "Te", "Te", "Te", "Be", "Be", "Be", "Be", "Te", "Te", "Te", "Te", "Be", "Be", "Be", "Be", "Te", "Te", "Te", "Te", "Be", "Be", "Be", "Be", "Te", "Te", "Te", "Te", "Be", "Be", "Be", "Be", "Te", "Te", "Te", "Te", "Be", "Be", "Be", "Be", "Te", "Te", "Te", "Te", "Be", "Be", "Be", "Be", "Te", "Te", "Te", "Te", "Be", "Be", "Be", "Be", "Te", "Te", "Te", "Te", "Be", "Be", "Be", "Be", "Be", "Be", "Be", "Be", "Te", "Te", "Te", "Te", "Te", "Te", "Te", "Te", "Be", "Be", "Be", "Be", "Be", "Be", "Be", "Be", "Te", "Te", "Te", "Te", "S", "S", "S", "S", "S", "S", "S", "S", "S", "S", "Nb", "Nb", "Nb", "Nb", "Nb", "Nb", "Nb", "Nb", "Nb", "Nb", "S", "S", "S", "S", "S", "S", "S", "S", "S", "S", "Nb", "Nb", "Nb", "Nb", "Nb", "Nb", "Nb", "Nb", "Nb", "Nb", "S", "S", "S", "S", "S", "S", "S", "S", "S", "S", "Nb", "Nb", "Nb", "Nb", "Nb", "Nb", "Nb", "Nb", "Nb", "Nb", "S", "S", "S", "S", "S", "S", "S", "S", "S", "S", "Nb", "Nb", "Nb", "Nb", "Nb", "Nb", "Nb", "Nb", "Nb", "Nb", "S", "S", "S", "S", "S", "S", "S", "S", "S", "S"], "cartesian_positions_angstrom": [[-7.928, 4.598, -19.476], [-11.129, 4.612, -19.478], [-4.731, 4.608, -19.478], [-3.113, 1.796, -19.525], [-12.742, 1.796, -19.525], [-9.545, 1.808, -19.525], [0.075, 1.794, -19.524], [-6.318, 1.811, -19.525], [-14.335, 4.622, -19.481], [-1.524, 4.622, -19.481], [-14.336, 2.768, -17.922], [-1.522, 2.768, -17.92], [-4.721, 2.76, -17.915], [-11.138, 2.762, -17.915], [-7.93, 2.754, -17.914], [-6.329, 5.608, -17.915], [-9.53, 5.608, -17.915], [-12.733, 5.611, -17.909], [-3.127, 5.609, -17.91], [0.075, 5.613, -17.906], [-1.996, 1.491, -14.152], [-5.999, 1.494, -14.16], [-13.999, 1.492, -14.152], [-9.998, 1.495, -14.16], [0.008, 0.372, -13.537], [-4.0, 0.372, -13.538], [-7.999, 0.375, -13.539], [-11.997, 0.374, -13.538], [-1.996, 2.81, -12.073], [-14.0, 2.808, -12.072], [-6.001, 2.807, -12.077], [-9.999, 2.807, -12.077], [0.008, 4.224, -11.994], [-4.0, 4.223, -11.996], [-8.0, 4.226, -11.996], [-11.998, 4.225, -11.996], [-1.997, 1.427, -10.016], [-5.996, 1.426, -10.018], [-10.0, 1.424, -10.02], [-14.005, 1.425, -10.015], [0.003, 5.665, -9.994], [-3.997, 5.664, -9.996], [-12.002, 5.665, -9.995], [-7.998, 5.666, -9.996], [-2.0, 2.834, -8.009], [-6.001, 2.833, -8.01], [-10.0, 2.832, -8.011], [-14.004, 2.834, -8.008], [0.002, 4.248, -8.005], [-4.002, 4.25, -8.006], [-12.001, 4.248, -8.005], [-8.001, 4.25, -8.007], [-14.008, 1.415, -6.004], [-10.006, 1.415, -6.004], [-6.004, 1.415, -6.004], [-2.001, 1.415, -6.004], [-12.007, 0.0, -6.004], [-8.005, 0.0, -6.004], [-4.002, 0.0, -6.004], [0.0, 0.0, -6.004], [-12.007, 4.245, -4.002], [-8.005, 4.245, -4.002], [-4.002, 4.245, -4.002], [0.0, 4.245, -4.002], [-10.006, 2.83, -4.002], [-6.004, 2.83, -4.002], [-2.001, 2.83, -4.002], [-14.008, 2.83, -4.002], [-10.006, 1.415, -2.001], [-6.004, 1.415, -2.001], [-2.001, 1.415, -2.001], [-14.008, 1.415, -2.001], [-8.005, 0.0, -2.001], [-4.002, 0.0, -2.001], [0.0, 0.0, -2.001], [-12.007, 0.0, -2.001], [-8.005, 4.245, 0.0], [-4.002, 4.245, 0.0], [0.0, 4.245, 0.0], [-12.007, 4.245, 0.0], [-6.004, 2.83, 0.0], [-2.001, 2.83, 0.0], [-14.008, 2.83, 0.0], [-10.006, 2.83, 0.0], [-6.004, 1.415, 2.001], [-2.001, 1.415, 2.001], [-14.008, 1.415, 2.001], [-10.006, 1.415, 2.001], [-4.002, 0.0, 2.001], [0.0, 0.0, 2.001], [-12.007, 0.0, 2.001], [-8.005, 0.0, 2.001], [-4.002, 4.245, 4.002], [0.0, 4.245, 4.002], [-12.007, 4.245, 4.002], [-8.005, 4.245, 4.002], [-2.001, 2.83, 4.002], [-14.008, 2.83, 4.002], [-10.006, 2.83, 4.002], [-6.004, 2.83, 4.002], [-2.001, 1.415, 6.004], [-14.008, 1.415, 6.004], [-10.006, 1.415, 6.004], [-6.004, 1.415, 6.004], [0.0, 0.0, 6.004], [-12.007, 0.0, 6.004], [-8.005, 0.0, 6.004], [-4.002, 0.0, 6.004], [-8.008, 4.243, 8.0], [-0.001, 4.243, 7.999], [-12.008, 4.243, 7.999], [-4.003, 4.242, 8.0], [-10.008, 2.826, 8.01], [-2.002, 2.827, 8.008], [-14.009, 2.827, 8.008], [-6.006, 2.83, 8.007], [-8.004, 5.655, 9.99], [-12.007, 5.658, 9.988], [-0.004, 5.658, 9.987], [-4.008, 5.656, 9.988], [-14.01, 1.414, 10.011], [-10.004, 1.415, 10.016], [-2.007, 1.416, 10.014], [-6.006, 1.419, 10.013], [-8.008, 4.218, 11.993], [-12.01, 4.221, 11.99], [-0.001, 4.22, 11.989], [-4.005, 4.218, 11.991], [-14.01, 2.804, 12.058], [-2.002, 2.804, 12.062], [-10.01, 2.804, 12.065], [-6.006, 2.802, 12.066], [-8.008, 0.364, 13.534], [-4.006, 0.366, 13.532], [-12.008, 0.366, 13.531], [-0.003, 0.366, 13.53], [-14.01, 1.49, 14.132], [-2.005, 1.489, 14.138], [-10.008, 1.489, 14.145], [-6.007, 1.487, 14.148], [-15.784, 5.424, 17.755], [-12.579, 5.422, 17.76], [-2.978, 5.419, 17.767], [-6.178, 5.415, 17.78], [-9.377, 5.417, 17.774], [-7.782, 2.62, 17.793], [-4.566, 2.617, 17.797], [-10.994, 2.613, 17.805], [-1.363, 2.608, 17.811], [-14.186, 2.606, 17.815], [-6.169, 3.558, 19.399], [-7.775, 0.758, 19.342], [-4.584, 0.747, 19.344], [-10.971, 0.728, 19.348], [-9.403, 3.569, 19.399], [-14.18, 0.698, 19.353], [-1.382, 0.711, 19.351], [-2.945, 3.586, 19.398], [-12.607, 3.605, 19.398], [-15.772, 3.613, 19.398], [-1.37, 4.54, 21.188], [-15.782, 1.689, 21.044], [-4.572, 4.535, 21.183], [-2.973, 1.685, 21.04], [-7.78, 4.534, 21.184], [-6.177, 1.678, 21.039], [-10.986, 4.538, 21.185], [-9.381, 1.681, 21.039], [-14.184, 4.541, 21.192], [-12.583, 1.688, 21.042], [-2.967, 3.396, 22.772], [-1.376, 0.945, 22.764], [-6.174, 3.397, 22.764], [-4.577, 0.938, 22.756], [-9.388, 3.396, 22.768], [-7.778, 0.936, 22.754], [-12.587, 3.396, 22.777], [-10.979, 0.941, 22.761], [-15.781, 3.396, 22.78], [-14.181, 0.947, 22.767], [-1.374, 2.633, 24.58], [-15.783, 5.467, 24.361], [-4.576, 2.633, 24.569], [-2.976, 5.465, 24.359], [-7.779, 2.633, 24.565], [-6.178, 5.463, 24.356], [-10.981, 2.633, 24.576], [-9.379, 5.464, 24.358], [-14.182, 2.633, 24.585], [-12.581, 5.466, 24.361], [-2.978, 3.76, 26.15], [-1.378, 0.597, 26.154], [-6.178, 3.757, 26.146], [-4.579, 0.601, 26.149], [-9.377, 3.758, 26.148], [-7.778, 0.602, 26.148], [-12.579, 3.763, 26.155], [-10.976, 0.598, 26.153], [-15.784, 3.765, 26.155], [-14.181, 0.594, 26.157], [-1.377, 4.508, 27.866], [-15.784, 1.698, 27.832], [-4.578, 4.508, 27.86], [-2.977, 1.699, 27.832], [-7.777, 4.509, 27.859], [-6.178, 1.699, 27.833], [-10.977, 4.508, 27.865], [-9.378, 1.699, 27.833], [-14.182, 4.507, 27.87], [-12.58, 1.698, 27.832], [-2.977, 3.718, 29.579], [-1.377, 0.623, 29.556], [-6.178, 3.719, 29.576], [-4.578, 0.62, 29.553], [-9.376, 3.717, 29.578], [-7.778, 0.619, 29.553], [-12.578, 3.716, 29.583], [-10.977, 0.621, 29.556], [-15.786, 3.716, 29.583], [-14.182, 0.623, 29.559], [-1.378, 2.61, 31.166], [-15.784, 5.476, 31.25], [-4.578, 2.609, 31.162], [-2.977, 5.474, 31.249], [-7.776, 2.608, 31.162], [-6.177, 5.472, 31.248], [-10.977, 2.61, 31.166], [-9.378, 5.473, 31.25], [-14.182, 2.612, 31.168], [-12.58, 5.476, 31.25]]}}], "notes_on_the_results": {"notes": ["the chemical potentials given are in the middle of the range that the two crystals allow; the search could add or remove atoms at those, as if from a reservoir, and the interface energy includes what that gained; had the two crystals been their only source, with pure elements left over, the same cells would give about 1.0 J/m², or less if those elements reacted in turn"]}, "run_times": ["structure search with the learned potential PET-MAD, 3 runs (230 to 283 atoms): 1,107 to 1,714 s each on 16 vCPUs (AMD EPYC).", "r²SCAN relaxation in our DFT code, 3 runs (230 to 283 atoms): 675 to 920 s each on 60 vCPUs (AMD EPYC).", "r²SCAN single point in our DFT code (283 atoms): 1,561 s on 60 vCPUs (AMD EPYC).", "r²SCAN single point in our DFT code, 2 runs (230 to 274 atoms): 303 to 318 s each on 60 vCPUs (AMD EPYC)."]}